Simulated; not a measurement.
{"formula": "NiIrSe6", "space_group": "P-1", "property": "magnetic ground state among collinear orders", "method": {"name": "r²SCAN", "program": "dft", "known_error": "On insulators without a U in our tests, it told rightly whether a magnet has a net moment or is an antiferromagnet in 124 of 135, missed measured ordered moments by 0.4 μB on average, and gave an order to 9 of 22 that really have none. Its competing phases and elements may have used any of our builds. Put on one zero, their energies agreed within 0.13 meV per atom in nine of ten, but about one magnetic run in fifty ended in another state."}, "notes": ["The moments are spins alone, and a site's is that within a sphere whose radius is about 0.4 of its atom's shortest bond.", "A label such as Se3 counts that element's sites, in the structure's order.", "The values with spin–orbit coupling rest on a further run, with no atom moved and the spins started along c. All the others leave it out."], "caution": "Some of these results are doubtful; see the notes after them.", "values": {"magnetic_order": "antiferromagnetic", "kind_of_order_is_decided_in_this_method": true, "net_moment_μB_per_formula_unit": 0.0, "site_moments_μB": {"Se3": [0.17, -0.17]}, "with_spin_orbit": {"sizes_of_spin_moments_μB": {"Se": {"from": 0.0, "to": 0.16}}}, "without_it_on_the_same_k_points": {"sizes_of_spin_moments_μB": {"Se": {"from": 0.0, "to": 0.17}}}, "list_of_orders": [{"order": "the ground state's order (spins opposed in all of the Se3–Se3 pairs at 4.04 Å, all at 4.97 Å and all at 5.31 Å)", "energy_meV_per_magnetic_atom": -7.5}, {"order": "spins opposed in none of the Se3–Se3 pairs at 4.04 Å, all at 4.97 Å and all at 5.31 Å", "energy_meV_per_magnetic_atom": -6.6}, {"order": "spins opposed in all of the Se3–Se3 pairs at 4.04 Å, all at 4.97 Å and none at 5.31 Å", "energy_meV_per_magnetic_atom": -5.9}, {"order": "spins opposed in all of the Se3–Se3 pairs at 4.04 Å, none at 4.97 Å and all at 5.31 Å", "energy_meV_per_magnetic_atom": -5.7}, {"order": "parallel spins", "energy_meV_per_magnetic_atom": 0}]}, "structure": {"cell": {"a": 5.804, "b": 5.827, "c": 5.994, "alpha": 100.96, "beta": 111.43, "gamma": 91.23}, "sites": [["Ni", "1a", 0, 0, 0], ["Ir", "1e", 0.5, 0.5, 0], ["Se", "2i", 0.064, 0.3397, 0.8804], ["Se", "2i", 0.3201, 0.8608, 0.8783], ["Se", "2i", 0.4401, 0.3436, 0.5656]], "relaxed_in": "r²SCAN", "starting_structure": "a calculated one from the Alexandria database"}, "ground_state": {"method": "r²SCAN", "program": "dft", "energy_above_hull_meV_per_atom": 65}, "notes_on_the_results": {"notes": ["By their coarse meshes of k-points, the list's energies can be several meV off.", "Spins are parallel out to 2.31 Å, and opposed in all of the Se3–Se3 pairs at 4.06 Å and in all at 4.96 Å. The spins form alternating (−1 1 1) layers, 3.5 Å apart.", "This is the lowest state found from 17 collinear starts. The list's distances and energies, per magnetic atom, are from rougher runs with fewer k-points, on the structure relaxed from parallel spins. With the two compared states relaxed and with the full k-points, this state lies 7.9 meV per magnetic atom below parallel spins. The list leaves out further states, from −3.9 up. The atoms that count as magnetic here are 1/3 of the Se.", "The ground state's band edges weren't searched for again with spin–orbit coupling, so its gap with that may be too wide.", "In r²SCAN, a gap as narrow as this crystal's is often half the real one, or less."]}}